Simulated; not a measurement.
{"formula": "Ca2In6Sn", "space_group": "P-3m1", "property": "Mössbauer parameters", "of": {"nucleus": "119Sn"}, "method": {"name": "r²SCAN", "program": "dft", "known_error": "In our tests its isomer shifts missed 27 measured ones by 0.12 mm/s on average, and its splittings were typically a quarter off, and too large for tin(II)."}, "notes": ["The parameters are for atoms at rest. Velocities are for the γ ray of 23.87 keV. The splitting has the sign of eQVzz, for the excited level's tabulated quadrupole moment Q of −132 mb (Stone, IAEA, INDC(NDS)-0833, 2021).", "The isomer shift is against CaSnO₃ or SnO₂, from the density at the nucleus by a straight line that is fitted to the measured shifts of 27 sites. How well it ranks similar crystals hasn't been tested.", "Spin–orbit coupling is left out, which can move the gradients at and beside In and Sn. In our tests it moved some heavy elements' by next to nothing, and Bi's in Bi₂Se₃ by over half.", "The remaining notes are on the crystal's structure and ground state.", "r²SCAN puts grey tin, the reference for Sn, about 0.1 eV per atom too far below white tin, the metal (against the real difference in Mehl et al., arXiv:2010.07168). So a metal's formation energy can be about 0.1 eV too high for each Sn atom, as our fit to measured intermetallics also finds, with a wide scatter. That changes its energy above the hull only where elemental Sn is a competing phase."], "structure": {"cell": {"a": 6.636, "c": 6.477}, "sites": [["Ca", "2d", "1/3", "2/3", 0.1367], ["In", "6i", 0.1811, 0.8189, 0.6685], ["Sn", "1a", 0, 0, 0]], "relaxed_in": "r²SCAN", "starting_structure": "a calculated one from the Alexandria database"}, "values": {"sites": {"Sn": {"isomer_shift_mm_per_s": 2.24, "quadrupole_splitting_mm_per_s": 0.49, "Vzz_1e21_V_per_m2": -5.93, "asymmetry": 0, "Vzz_axis": "along c"}}}, "ground_state": {"method": "r²SCAN", "program": "dft", "energy_above_hull_meV_per_atom": 75, "magnetic_order": "none"}, "notes_on_the_results": {"notes": ["By Löwdin's projections, Sn's valence shell holds 1.36 s and 2.66 p electrons, of which the p orbital along the axis of Vzz holds 0.88 electrons, and the two across it 0.89 each on average. These counts move charge from anions to cations, so they compare only between sites with like neighbours, and to about 0.03 electron. In our tests an imbalance of under 0.2 electron followed the gradient poorly. In a few test crystals an s electron was worth about +3.6 mm/s of shift, and a p electron −0.4."]}, "run_times": {"this_property": ["r²SCAN single point with electric field gradients, 2 runs (9 atoms): 8 s (900 k-points) and 16 s (1,911 k-points) on 16 vCPUs (AMD EPYC).", "r²SCAN single point (9 atoms, 486 k-points): 38 s on 4 vCPUs (Intel Xeon).", "Together these used 8.9 vCPU-minutes."]}}